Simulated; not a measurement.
{"formula": "Y6FeSi2S14", "space_group": "P3", "property": "altermagnetism and spin splitting", "method": {"name": "r²SCAN", "program": "dft", "known_error": "Its classing of a given order agreed with a second analysis for all 137 antiferromagnets in our tests, so it is as sure as the calculated order and structure."}, "notes": ["These values belong to the calculated collinear order, which may well not be the real one, and another order would have others.", "The remaining notes are on the crystal's structure and ground state.", "r²SCAN can choose the wrong magnetic order, or give one to a crystal that really has none."], "caution": "The crystal's structure or ground state is in some doubt; see the notes after the results.", "structure": {"cell": {"a": 9.82, "c": 5.695}, "sites": [["Y", "3d", 0.1311, 0.358, 0], ["Y", "3d", 0.356, 0.2253, 0.4982], ["Fe", "1a", 0, 0, 0.7859], ["Si", "1b", "1/3", "2/3", 0.4159], ["Si", "1c", "2/3", "1/3", 0.9094], ["S", "1b", "1/3", "2/3", 0.7841], ["S", "1c", "2/3", "1/3", 0.278], ["S", "3d", 0.0927, 0.2463, 0.5449], ["S", "3d", 0.1057, 0.5832, 0.2678], ["S", "3d", 0.2478, 0.1568, 0.0244], ["S", "3d", 0.5233, 0.1057, 0.7617]], "relaxed_in": "r²SCAN", "starting_structure": "a calculated one from the Materials Project"}, "values": {"is_altermagnet": false, "largest_spin_moment_within_a_sphere_μB": 3.41}, "ground_state": {"method": "r²SCAN", "program": "dft", "energy_above_hull_meV_per_atom": 0, "magnetic_order": "antiferromagnetic", "kind_of_order_is_decided_in_this_method": false}, "notes_on_the_results": {"notes": ["In the calculated order, spins are opposed in all of the Fe–Fe pairs at 5.70 Å. The real crystal's pattern can be another.", "It isn't an altermagnet, since a translation takes one spin's atoms to the other's, which makes the two spins' bands the same at every k-point. None of the orders that were searched is one.", "The remaining notes are on the crystal's structure and ground state.", "The magnetic order is undecided, since the lowest states are too close to rank with confidence.", "A distortion to a lower symmetry strains the crystal by up to 0.4% and shifts atoms by up to 0.04 Å, which is averaged out in the structure that is given.", "Without a U, the gap in r²SCAN of a compound with moments on an open d shell can be several times too narrow."]}}